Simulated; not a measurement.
{"formula": "CuAu5Zn8", "space_group": "I-4", "property": "Bader charges", "method": {"name": "r²SCAN, with Bader's analysis of the density", "program": "our DFT code", "known_error": "In our tests on over 100 crystals, our DFT code's and VASP's mean charges of an element differed by 0.01 e in the median, and by about 0.3 e at most, in perchlorates, where our DFT code's match a calculation with all the electrons."}, "notes": ["Sites are numbered by element in the order of the structure's list, and are given only where an element's atoms differ by 0.05 e or more.", "A Bader charge is not an oxidation state: in a salt it's usually smaller, and in an alloy it also counts how the atoms share the space.", "Our own script averages the atoms' charges, and gives any maximum of the density on a bond between two like atoms of a non-metal or metalloid to those atoms.", "Electrons between the atoms, as in an electride, count as an atom's unless the density has a maximum there.", "The values leave out spin–orbit coupling."], "caution": "The crystal's structure or ground state is in some doubt; see the notes after the results.", "values": {"mean_charges_e": {"Cu": -0.33, "Au": -0.67, "Zn": 0.46}, "charges_of_unlike_sites_e": {"Au1": -0.56, "Au2": -0.69}, "mean_basin_volumes_Å3": {"Cu": 14.7, "Au": 21.4, "Zn": 12.6}}, "structure": {"cell": {"a": 7.326, "c": 8.292}, "sites": [["Cu", "2a", 0, 0, 0], ["Au", "2c", 0, 0.5, 0.25], ["Au", "8g", 0.1268, 0.2219, 0.5794], ["Zn", "8g", 0.0921, 0.1606, 0.2507], ["Zn", "8g", 0.0733, 0.3221, 0.9064]], "relaxed_in": "r²SCAN", "starting_structure": "a calculated one from the Alexandria database"}, "ground_state": {"method": "r²SCAN", "program": "our DFT code", "energy_above_hull_meV_per_atom": 94, "magnetic_order": "none"}, "notes_on_the_results": {"notes": ["The remaining notes are on the crystal's structure and ground state.", "The crystal's relaxation moved far from the starting structure."]}, "run_times": {"this_property": ["Our DFT code, r²SCAN single point with Bader charges (14 atoms, 384 k-points): 28 s on 16 vCPUs (Intel Xeon)."]}}